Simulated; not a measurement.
{"formula": "Li9NS3", "space_group": "Pm-3m", "property": "Raman spectrum", "method": {"name": "harmonic modes at Γ, from force constants, Born charges and Raman tensors by perturbation theory in r²SCAN, with Placzek's formula for a powder's areas at 532 nm and 300 K, off resonance", "program": "The DFT code, with our own scripts for the modes, their symmetries and their areas", "known_error": "In our tests on 40 insulators, half of 110 measured Raman lines were met within 1.4%, and nine in ten within 7%; the line of largest area was the one that is measured strongest in 8 of 10 crystals (whose spectra we took from memory), and no efficiency was set against a measured one."}, "notes": ["Strongest means of largest area. Widths aren't calculated, and a narrow line may stand taller.", "Only a few kinds of bond are examined in naming a mode's motion, so it may also stretch others.", "The remaining notes are on the crystal's structure and ground state.", "The gap in r²SCAN is typically 20 to 30% too narrow, by our tests."], "caution": "Some of these results are doubtful; see the notes after them.", "structure": {"cell": {"a": 5.484}, "sites": [["Li", "1a", 0, 0, 0], ["Li", "8g", 0.2835, 0.2835, 0.2835], ["N", "1b", 0.5, 0.5, 0.5], ["S", "3d", 0.5, 0, 0]], "relaxed_in": "r²SCAN", "starting_structure": "a calculated one from the Materials Project"}, "values": {"lines_allowed_by_symmetry": 4, "strongest_line_cm-1": 592, "strongest_line_percent_of_area": 52, "strongest_line_efficiency_1e-9_per_cm_per_sr": 83, "total_efficiency_1e-9_per_cm_per_sr": 160, "lines": [{"frequency_cm-1": 296, "symmetry": "T2g", "area_percent_of_strongest": 21, "kinetic_energy_and_motion": "Li 100%"}, {"frequency_cm-1": 451, "symmetry": "T2g", "area_percent_of_strongest": 67, "kinetic_energy_and_motion": "Li 100%"}, {"frequency_cm-1": 566, "symmetry": "Eg", "area_percent_of_strongest": 6, "kinetic_energy_and_motion": "Li 100%"}, {"frequency_cm-1": 592, "symmetry": "A1g", "area_percent_of_strongest": 100, "kinetic_energy_and_motion": "Li 100%; stretches Li–N"}], "optical_modes_by_where_symmetry_allows_them": {"Raman": "A1g + Eg + 2T2g", "infrared": "5T1u", "neither Raman nor infrared": "A2u + Eu + T1g + 2T2u"}, "mean_electronic_permittivity": 4.1}, "ground_state": {"method": "r²SCAN", "program": "dft", "energy_above_hull_meV_per_atom": 6, "magnetic_order": "none"}, "notes_on_the_results": {"notes": ["The line at 451 cm⁻¹ is 67% as strong as the strongest, so the calculation's error could make them change places.", "In the vibration at 592 cm⁻¹, with the largest move of an atom taken as 0.1 Å, the first-order changes of length include +0.10 Å for Li–N (2.06 Å long) and −0.04 to 0.00 Å for Li–S (2.50 to 2.74 Å long, and changing most at 2.50).", "For the three strongest lines, the sites with at least 15% of the kinetic energy are: Li2 (100%) in the A1g line at 592 cm⁻¹; Li2 (100%) in the T2g line at 451 cm⁻¹; Li2 (100%) in the T2g line at 296 cm⁻¹. An element's sites are numbered in the structure's order.", "With a least direct gap of only 2.95 eV in r²SCAN, the Raman strengths are rough, and in our test a gap of 1.2 eV gave ZnO the wrong strongest line. They grow fast as a gap narrows, so any error in the gap shows in them, and a laser of 2.33 eV that is near the real gap, or above it, gives other strengths, by resonance.", "A separate calculation of its harmonic spectrum, by frozen waves, found no imaginary mode at its own wavevectors."]}, "run_times": {"this_property": ["r²SCAN DFPT Γ-point phonons, permittivity and Born charges with their ground state (13 atoms, 5×5×5 k-mesh, further k-points of its own for the field's response): 16 s on 16 vCPUs (AMD EPYC).", "r²SCAN DFPT Raman tensors and χ⁽²⁾ with their ground state (13 atoms, 5×5×5 k-mesh, further k-points of its own for the field's response): 24 s on 16 vCPUs (Intel Xeon).", "Together these used 11 vCPU-minutes."]}}